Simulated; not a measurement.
{"formula": "TaNb2Ga", "space_group": "P4/mmm", "property": "Bader charges", "method": {"name": "r²SCAN, with Bader's analysis of the density", "program": "our DFT code", "known_error": "In our tests on over 100 crystals, our DFT code's and VASP's mean charges of an element differed by 0.01 e in the median, and by about 0.3 e at most, in perchlorates, where our DFT code's match a calculation with all the electrons."}, "notes": ["A Bader charge is not an oxidation state: in a salt it's usually smaller, and in an alloy it also counts how the atoms share the space.", "Our own script averages the atoms' charges, and gives any maximum of the density on a bond between two like atoms of a non-metal or metalloid to those atoms.", "Electrons between the atoms, as in an electride, count as an atom's unless the density has a maximum there.", "The values leave out spin–orbit coupling."], "structure": {"cell": {"a": 3.388, "c": 5.983}, "sites": [["Ta", "1a", 0, 0, 0], ["Nb", "2h", 0.5, 0.5, 0.2603], ["Ga", "1b", 0, 0, 0.5]], "relaxed_in": "r²SCAN", "starting_structure": "a calculated one from the Alexandria database"}, "values": {"mean_charges_e": {"Ta": 0.01, "Nb": 0.39, "Ga": -0.8}, "mean_basin_volumes_Å3": {"Ta": 18.3, "Nb": 16.6, "Ga": 17.2}}, "ground_state": {"method": "r²SCAN", "program": "our DFT code", "energy_above_hull_meV_per_atom": 47, "magnetic_order": "none"}, "run_times": {"this_property": ["Our DFT code, r²SCAN single point with Bader charges (4 atoms, 3,072 k-points): 23 s on 4 vCPUs (AMD EPYC)."]}}